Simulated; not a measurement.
{"formula": "SrCaAgSi3", "space_group": "Fmmm", "property": "Bader charges", "method": {"name": "r²SCAN, with Bader's analysis of the density", "program": "our DFT code", "known_error": "In our tests on over 100 crystals, our DFT code's and VASP's mean charges of an element differed by 0.01 e in the median, and by about 0.3 e at most, in perchlorates, where our DFT code's match a calculation with all the electrons."}, "notes": ["A Bader charge is not an oxidation state: in a salt it's usually smaller, and in an alloy it also counts how the atoms share the space.", "Our own script averages the atoms' charges, and gives any maximum of the density on a bond between two like atoms of a non-metal or metalloid to those atoms.", "Electrons between the atoms, as in an electride, count as an atom's unless the density has a maximum there."], "values": {"mean_charges_e": {"Sr": 1.37, "Ca": 1.44, "Ag": -0.77, "Si": -0.68}, "mean_basin_volumes_Å3": {"Sr": 18.8, "Ca": 15.0, "Ag": 26.5, "Si": 25.4}}, "structure": {"cell": {"a": 8.383, "b": 9.024, "c": 14.443}, "sites": [["Sr", "8h", 0, 0.2491, 0], ["Ca", "8f", 0.25, 0.25, 0.25], ["Ag", "8i", 0, 0, 0.332], ["Si", "8i", 0, 0, 0.1628], ["Si", "16n", 0.2435, 0, 0.082]], "relaxed_in": "r²SCAN", "starting_structure": "a calculated one from the Open Quantum Materials Database"}, "ground_state": {"method": "r²SCAN", "program": "our DFT code", "energy_above_hull_meV_per_atom": 8, "magnetic_order": "none"}, "run_times": {"this_property": ["Our DFT code, r²SCAN single point with Bader charges (12 atoms, 360 k-points): 12 s on 16 vCPUs (AMD EPYC)."]}}